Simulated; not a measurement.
{"formula": "Pt2ZnIn2", "space_group": "Immm", "property": "plasma frequency and Fermi velocity", "method": {"name": "r²SCAN", "program": "The DFT code and BoltzTraP2 26.3.1", "known_error": "In our tests on 28 metals, its plasma frequencies missed the measured ones by 13% in the median and were mostly too high, most of all in the magnets Fe and FeSn, at 1.7 and 2.6 times the measured."}, "notes": ["BoltzTraP2 interpolated the bands from 2547 irreducible k-points. The sums over the Fermi surface are at 300 K, without spin–orbit coupling. The plasma frequency is Drude's, unscreened. All electrons are taken to have one mean free path λ, which isn't calculated. Correlations that make electrons heavier are left out."], "caution": "The crystal's structure or ground state is in some doubt; see the notes after the results.", "structure": {"cell": {"a": 4.133, "b": 5.562, "c": 7.942}, "sites": [["Pt", "4g", 0, 0.258, 0], ["Zn", "2b", 0, 0.5, 0.5], ["In", "4i", 0, 0, 0.3054]], "relaxed_in": "r²SCAN", "starting_structure": "a calculated one from the Alexandria database"}, "values": {"plasma_frequency_eV": 6.88, "rms_fermi_velocity_1e5_m_per_s": 10.5, "resistivity_times_mean_free_path_1e-16_ohm_m2": 11.5, "lowest_plasma_frequency_eV": 5.17, "highest_plasma_frequency_eV": 7.78, "resistivity_times_mean_free_path_along_best_axis_1e-16_ohm_m2": 8.82, "resistivity_times_mean_free_path_along_worst_axis_1e-16_ohm_m2": 20.1}, "ground_state": {"method": "r²SCAN", "program": "dft", "energy_above_hull_meV_per_atom": 60, "magnetic_order": "none"}, "notes_on_the_results": {"notes": ["The plasma frequency is 7.78 eV along a, 7.39 along c and 5.17 along b, with a root mean square of 6.88. On their own k-mesh, these sums have 0.30 states per eV and atom at the Fermi level.", "The resistivity times λ is 8.82 × 10⁻¹⁶ Ω m² along a, 10.2 along c and 20.1 along b, with a harmonic mean of 11.5.", "The remaining notes are on the crystal's structure and ground state.", "Another structure of this formula, one from Alexandria in space group P-3m1, lies 28 meV per atom below the crystal."]}, "run_times": {"this_property": ["r²SCAN single point with band energies, 5 runs (5 atoms, 576 k-points): from 12 s (bands at 152 k-points) to 35 s (bands at 320 k-points) on 4 vCPUs, summing to 1.9 min.", "r²SCAN single point with band energies, 3 runs (5 atoms, 576 k-points): from 7 s (bands at 1,024 k-points) to 9 s (bands at 1,273 k-points) on 16 vCPUs (AMD EPYC), summing to 24 s.", "BoltzTraP2, band interpolation and Boltzmann transport, 4 runs (5 atoms, 4 bands): from 7 s (152 irreducible k-points) to 43 s (2,547 irreducible k-points) on 4 vCPUs (AMD EPYC), summing to 67 s.", "Together these used 18 vCPU-minutes."]}}